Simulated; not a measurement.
{"film": "amorphous In–Ga–Zn oxide (In:Ga:Zn = 2:1:2)", "defect": "an oxygen vacancy", "method": "Plane-wave PAW DFT in VASP 6.6.1, with the potentials In_d, Ga_d_GW, Zn, O and H, at 450 eV, in a periodic amorphous cell of about 72 metal atoms, made self-consistent at the one k-point (¼, ¼, ¼). Each run begins with a rough one in PBEsol, which in a charged cell gives a BRMIX warning, as it starts from neutral atoms. Every run is a single point at a structure that r²SCAN relaxed in our DFT code, in a cell that a learned potential had quenched. A defect's structure is a minimum from a search about one site. It needn't be the lowest there, nor its charge the stable one. The cell has one defect for about 100 O, and a uniform background cancels any charge. Its O are matched to the perfect film's by the least movement, which also names any vacant site, and a distance from the defect is from the nearest of that site and its H. The O K edge is the absorption of X-rays by one O's 1s electron, in the dipole approximation, as the mean of three polarisations. The cell is made self-consistent, without spin, with a whole 1s electron or half of one taken from that O and from the cell, in the meta-GGA r²SCAN or LAK. With that density held, the empty levels are found at four special k-points. A line's energy is its level, plus the cost in total energy of the whole hole in the same functional, plus one constant for each method, which puts crystalline ZnO's highest peak at 537.6 eV, the median of seven published spectra, which span 1.1 eV. Lines are Gaussians, 1 eV wide at half height, and there are no vibrations or excitations of a second electron. Everything is for 528 to 548 eV. The edge is where the cross-section first reaches 0.25 Mb, the mean energy is weighted by it, and a peak is a maximum that stands out by 3% of the highest. An initial-state shift is the depth of r²SCAN's 1s level with no hole, less the mean in the perfect cell. For that, the levels of the half of the atoms that lie furthest from the defect are aligned with the perfect cell's. The O is the hydroxyl's, or at a vacancy the one within 4 Å whose level the vacancy changes most, up or down. It's compared with the O at the same site of the perfect film. A film's spectrum would be the mean over all its O. In, Ga and Zn count as bonded to O within 2.65, 2.35 and 2.5 Å, and to H within 2.45, 2.2 and 2.25, and H to O within 1.3.", "film's_making": "The film is modelled by 7 cubic, periodic and stoichiometric cells of 161 atoms, with no surface and no hydrogen of their own. A learned potential cooled each from a melt, at 10 K/ps from 1,900 to 700 K, at no pressure. 1 more of this film's cells was dropped for beginning to crystallise. r²SCAN relaxed the cells to zero pressure, though a cube keeps a shear stress of about 1 GPa, and aged them: it put a vacancy (neutral, and +2) or a proton at each O, or a hydride beside each metal atom, relaxed, undid that and relaxed again, and kept any form that was over 0.04 eV lower with no O–O or metal–metal bond. A wider search can still find lower ones. A sputtered or ALD film isn't made so, and its structure may differ.", "known_errors": "At three sites in r²SCAN with a whole hole, a 3×3×3 mesh in place of the four k-points changed the cross-section by 1% on average, and moved the edge and peaks by at most 0.1 eV, though a faint peak can come or go. No larger cell was tried, and no second code has repeated a spectrum.", "lab_check": "Six measured peaks of crystalline β-Ga₂O₃, In₂O₃ and Mg(OH)₂ were compared with our nearest ones. On the scale that we had fixed beforehand, from the highest peaks of ZnO and MgO, r²SCAN's with a whole hole were 1.0 eV off on average, or 30% of the peaks' spacing, which misses our bar of 15%. That matched different peaks of MgO, so after seeing the spectra we set the scale here on ZnO alone. On it the miss is 0.5 eV (15%) with a whole hole in either functional, which is no fresh test. Half a hole does as well on the oxides, but gives no separate first peak in the hydroxide. The heights weren't checked, and we found no measured spectrum of a film like these or of a defect.", "series": "O K edges: oxygen vacancies in amorphous In–Ga–Zn oxide (In:Ga:Zn = 2:1:2)", "cell": {"name": "cell 3, site 75", "atoms_with_no_defect": "In28 Ga14 Zn28 O91", "side_Å": 12.62, "film's_density_g/cm³": 6.03}, "charge": "0", "metals_about_the_vacant_site_in_the_perfect_film": "InGa2", "atoms_within_4_Å_of_the_defect_or_described_below,_by_their_numbers_in_this_cell,_xyz_in_Å": "the vacant site: 0.00 0.00 0.00; Ga 31: 1.32 0.89 0.23; Ga 34: 0.53 -1.26 -0.88; O 82: -0.99 1.23 1.84; In 22: -2.50 0.72 0.54; O 99: -0.75 -2.59 -0.20; O 150: -0.72 -1.08 -2.42; O 102: 0.72 2.67 -0.02; O 74: 2.00 0.97 1.95; O 127: -2.14 1.72 -1.24; Ga 32: -1.07 -0.27 3.00; Zn 48: -2.25 -1.96 -1.40; O 126: 2.18 -2.08 -1.37; O 108: 3.06 1.10 -0.60; O 153: 0.78 1.57 -2.82; O 117: -2.58 -0.94 1.97; In 15: -1.35 0.94 -3.02; Zn 61: -0.48 3.11 1.52; O 89: -0.21 -1.95 2.96; O 71: -3.58 -0.81 -0.47; Zn 44: -1.08 -3.23 1.78; Zn 52: 2.70 1.19 -2.61", "O": "atom 127", "is": "the most changed O within 4 Å", "neighbours_(and_how_many_O_each_metal_has)": "Zn at 1.96 Å (4 O), In at 2.08 Å (5 O), In at 2.09 Å (6 O)", "from_the_defect_Å": 3.01, "in_the_perfect_film": "Zn at 2.00 Å (4 O), In at 2.13 Å (6 O), In at 2.13 Å (6 O), In at 2.61 Å (6 O)", "moved_from_there_Å": 0.34, "initial-state_shift_in_r²SCAN_eV": -0.32, "of_which_the_change_from_the_perfect_film_eV": -0.33, "absorption_in_the_perfect_film": {"cross-section_in_Mb_at_every_0.5_eV_from_528_eV": {"r²SCAN, whole hole": "0.00 0.00 0.00 0.00 0.00 0.02 0.10 0.33 0.72 1.08 1.15 0.98 0.75 0.54 0.47 0.46 0.41 0.43 0.57 0.76 0.77 0.62 0.62 0.70 0.67 0.54 0.46 0.45 0.42 0.40 0.40 0.36 0.32 0.29 0.28 0.31 0.35 0.37 0.35 0.36 0.39", "r²SCAN, half a hole": "0.00 0.00 0.00 0.00 0.02 0.08 0.20 0.42 0.72 1.04 1.24 1.15 0.90 0.70 0.62 0.50 0.44 0.50 0.71 0.91 0.84 0.74 0.79 0.81 0.74 0.65 0.63 0.58 0.54 0.54 0.48 0.42 0.38 0.34 0.34 0.37 0.38 0.37 0.37 0.41 0.43", "LAK, whole hole": "0.00 0.00 0.00 0.00 0.00 0.03 0.12 0.36 0.76 1.09 1.13 0.97 0.73 0.52 0.45 0.43 0.39 0.41 0.56 0.73 0.73 0.58 0.57 0.66 0.65 0.53 0.45 0.44 0.41 0.40 0.39 0.36 0.32 0.29 0.28 0.30 0.34 0.36 0.35 0.35 0.38"}, "peaks_in_eV_(and_Mb)": {"r²SCAN, whole hole": "532.8 (1.16), 537.7 (0.80), 539.6 (0.71)", "r²SCAN, half a hole": "533.1 (1.24), 537.6 (0.92), 539.4 (0.81)", "LAK, whole hole": "532.8 (1.15), 537.7 (0.77), 539.7 (0.67)"}, "edge_eV": {"r²SCAN, whole hole": 531.36, "r²SCAN, half a hole": 531.13, "LAK, whole hole": 531.31}, "mean_energy_eV": {"r²SCAN, whole hole": 538.25, "r²SCAN, half a hole": 538.28, "LAK, whole hole": 538.21}}, "absorption_with_the_defect": {"cross-section_in_Mb_at_every_0.5_eV_from_528_eV": {"r²SCAN, whole hole": "0.00 0.00 0.00 0.00 0.01 0.05 0.17 0.41 0.68 0.77 0.74 0.76 0.74 0.65 0.56 0.47 0.42 0.50 0.68 0.87 0.93 0.84 0.74 0.73 0.62 0.49 0.46 0.46 0.43 0.38 0.34 0.33 0.34 0.34 0.33 0.33 0.34 0.31 0.29 0.30 0.33", "r²SCAN, half a hole": "0.00 0.00 0.00 0.01 0.04 0.13 0.26 0.47 0.67 0.74 0.76 0.80 0.82 0.77 0.64 0.49 0.48 0.58 0.78 0.97 1.03 0.97 0.96 0.89 0.73 0.65 0.66 0.63 0.55 0.47 0.43 0.43 0.42 0.39 0.39 0.39 0.36 0.32 0.33 0.36 0.38", "LAK, whole hole": "0.00 0.00 0.00 0.00 0.01 0.05 0.18 0.43 0.70 0.75 0.72 0.75 0.73 0.64 0.55 0.46 0.41 0.49 0.67 0.85 0.91 0.81 0.71 0.71 0.61 0.47 0.43 0.44 0.41 0.37 0.34 0.34 0.34 0.33 0.32 0.33 0.33 0.31 0.28 0.30 0.33"}, "peaks_in_eV_(and_Mb)": {"r²SCAN, whole hole": "532.4 (0.78), 537.9 (0.93)", "r²SCAN, half a hole": "533.9 (0.83), 537.9 (1.03)", "LAK, whole hole": "532.3 (0.76), 533.6 (0.75), 537.9 (0.91)"}, "edge_eV": {"r²SCAN, whole hole": 531.2, "r²SCAN, half a hole": 530.95, "LAK, whole hole": 531.16}, "mean_energy_eV": {"r²SCAN, whole hole": 538.32, "r²SCAN, half a hole": 538.45, "LAK, whole hole": 538.29}}, "change_from_the_perfect_film_eV": {"edge": {"r²SCAN, whole hole": -0.16, "r²SCAN, half a hole": -0.18, "LAK, whole hole": -0.15}, "mean energy": {"r²SCAN, whole hole": 0.07, "r²SCAN, half a hole": 0.17, "LAK, whole hole": 0.08}}, "run_times": ["r²SCAN ground state, with core levels and field gradients, in VASP, 2 runs (160 to 161 atoms): 564 to 645 s each on 16 vCPUs (AMD EPYC).", "r²SCAN single point with a core hole, and its absorption at that density, in VASP, 2 runs (160 to 161 atoms): 1,507 to 2,256 s each on 16 vCPUs (AMD EPYC).", "r²SCAN single point with half a core hole, and its absorption at that density, in VASP, 2 runs (160 to 161 atoms): 1,522 to 1,924 s each on 16 vCPUs (AMD EPYC, Intel Xeon).", "LAK single point with a core hole, and its absorption at that density, in VASP, 2 runs (160 to 161 atoms): 1,903 to 2,646 s each on 16 vCPUs (AMD EPYC).", "LAK ground state, with core levels and field gradients, in VASP, 2 runs (160 to 161 atoms): 424 to 985 s each on 16 vCPUs (AMD EPYC)."]}